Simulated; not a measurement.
{"formula": "Ba3Sn2S7", "space_group": "P2_1/c", "property": "dielectric response", "method": {"name": "r²SCAN perturbation theory for the field, and r²SCAN+rVV10 finite displacements for the vibrations, at 0 K", "program": "dft", "known_error": "In our tests against measurements, in r²SCAN, electronic permittivities of main-group and closed-shell compounds were typically 4% too high (65 crystals), and static ones under 20 were 4% off (85, mostly measured at room temperature)."}, "notes": ["The indices and the reflectance, at normal incidence, hold well below the gap and above the vibrations, and the polarisability is by Clausius and Mossotti's relation. A single permittivity is a mean over directions, and the single index and the reflectance follow from the mean electronic permittivity. The principal indices are listed lowest first, and the birefringence is their spread.", "Tensors have x along a and y in the plane of a and b, and a Born tensor is that of the atom at its site's listed position, with a row for each direction of the field. An element's sites are numbered in the structure's order.", "The listed frequencies are harmonic, at Γ and transverse, with each degenerate set given once. Stability away from Γ wasn't calculated.", "The values leave out spin–orbit coupling.", "The remaining notes are on the crystal's structure and ground state.", "The gap in r²SCAN+rVV10 is typically 20 to 30% too narrow, by our tests."], "structure": {"cell": {"a": 11.081, "b": 6.77, "c": 18.745, "beta": 100.89}, "sites": [["Ba", "4e", 0.0115, 0.2204, 0.1079], ["Ba", "4e", 0.2416, 0.2227, 0.8342], ["Ba", "4e", 0.4411, 0.2289, 0.6103], ["Sn", "4e", 0.2247, 0.7018, 0.1957], ["Sn", "4e", 0.2945, 0.7021, 0.5032], ["S", "4e", 0.0453, 0.5623, 0.23], ["S", "4e", 0.1733, 0.5802, 0.0667], ["S", "4e", 0.1813, 0.1003, 0.989], ["S", "4e", 0.2524, 0.047, 0.1924], ["S", "4e", 0.2674, 0.6805, 0.8816], ["S", "4e", 0.4059, 0.5297, 0.2467], ["S", "4e", 0.5, 0.7256, 0.5614]], "relaxed_in": "r²SCAN+rVV10", "starting_structure": "a measured one from the Crystallography Open Database"}, "values": {"static_permittivity": 12.3, "electronic_permittivity": 4.88, "ionic_permittivity": 7.4, "refractive_index": 2.21, "principal_refractive_indices": [2.194, 2.204, 2.226], "birefringence": 0.032, "reflectance_below_the_gap": 0.142, "electronic_polarisability_Å3_per_formula_unit": 46.5, "static_permittivity_tensor": [[11.0, 0, -0.1], [0, 14.8, 0], [-0.1, 0, 11.1]], "electronic_permittivity_tensor": [[4.88, 0, -0.04], [0, 4.81, 0], [-0.04, 0, 4.94]], "born_charges_e": [{"site": "Ba1", "mean": 2.73, "tensor": [[3.17, 0.26, -0.04], [-0.26, 2.39, 0.2], [0.33, 0.01, 2.64]]}, {"site": "Ba2", "mean": 2.76, "tensor": [[2.46, -0.13, 0.46], [0.12, 2.85, -0.31], [0.12, 0.23, 2.95]]}, {"site": "Ba3", "mean": 2.66, "tensor": [[2.72, 0.15, -0.29], [-0.11, 2.64, -0.1], [-0.36, 0.03, 2.61]]}, {"site": "Sn1", "mean": 3.07, "tensor": [[2.73, -0.03, -0.38], [0, 3.04, -0.3], [0.07, 0.24, 3.43]]}, {"site": "Sn2", "mean": 2.9, "tensor": [[2.98, -0.02, 0], [-0.01, 2.52, 0.16], [-0.4, 0.41, 3.2]]}, {"site": "S1", "mean": -2.07, "tensor": [[-2.38, -0.01, 0.21], [0.04, -1.74, 0.02], [0.11, -0.08, -2.08]]}, {"site": "S2", "mean": -2.13, "tensor": [[-1.77, -0.54, 0.44], [-0.54, -1.86, 0.33], [0.36, 0.33, -2.75]]}, {"site": "S3", "mean": -1.96, "tensor": [[-1.96, 0.17, 0], [0.34, -1.99, 0.08], [0.03, -0.05, -1.91]]}, {"site": "S4", "mean": -2.11, "tensor": [[-1.78, 0.06, 0.15], [0.08, -2.68, 0.1], [0.09, 0.07, -1.87]]}, {"site": "S5", "mean": -2.04, "tensor": [[-1.98, 0.12, 0.03], [0.07, -1.78, -0.39], [0.09, -0.46, -2.35]]}, {"site": "S6", "mean": -1.89, "tensor": [[-1.77, 0.18, -0.08], [0.11, -1.84, -0.07], [-0.03, -0.1, -2.08]]}, {"site": "S7", "mean": -1.92, "tensor": [[-2.42, 0.02, -0.49], [0.08, -1.56, 0.04], [-0.41, -0.02, -1.79]]}], "infrared_active_frequencies_cm-1": [24, 38, 45, 48, 51, 53, 56, 59, 61, 62, 65, 69, 70, 72, 72, 76, 76, 77, 81, 86, 89, 90, 97, 101, 102, 106, 109, 115, 118, 122, 124, 129, 130, 140, 141, 146, 149, 155, 159, 169, 174, 174, 180, 185, 185, 190, 191, 193, 198, 206, 207, 219, 222, 277, 286, 325, 331, 344, 345, 348, 350, 362, 364, 367, 370, 372, 373, 403, 406], "permittivity_that_each_adds": [0.43, 0.01, 0.03, 0.51, 0.39, 0.25, 0.0, 0.01, 0.0, 0.25, 0.02, 0.28, 0.13, 0.01, 0.06, 0.02, 0.05, 0.14, 0.02, 0.03, 0.09, 0.09, 0.33, 0.41, 0.5, 0.0, 0.01, 0.08, 0.0, 0.03, 0.1, 0.17, 0.0, 0.04, 0.17, 0.0, 0.06, 0.15, 0.0, 0.27, 0.17, 0.04, 0.43, 0.01, 0.0, 0.29, 0.5, 0.01, 0.01, 0.0, 0.1, 0.02, 0.04, 0.08, 0.02, 0.09, 0.06, 0.01, 0.04, 0.04, 0.0, 0.05, 0.04, 0.05, 0.06, 0.0, 0.0, 0.07, 0.0], "other_optical_frequencies_cm-1": [30, 40, 43, 46, 49, 51, 54, 57, 59, 60, 62, 64, 64, 67, 69, 70, 71, 72, 79, 80, 80, 85, 94, 96, 100, 102, 104, 104, 109, 109, 116, 116, 126, 129, 132, 137, 147, 149, 149, 153, 154, 157, 169, 174, 177, 182, 183, 185, 189, 192, 197, 206, 210, 212, 217, 238, 281, 287, 325, 327, 341, 346, 349, 351, 362, 364, 366, 370, 371, 374, 396, 397], "highest_polar_longitudinal_frequency_cm-1": 416}, "ground_state": {"method": "r²SCAN+rVV10", "program": "dft", "energy_above_hull_meV_per_atom": 9, "magnetic_order": "none"}, "notes_on_the_results": {"notes": ["Of the 7.40 that the ions add to the mean permittivity, 0.51 comes from the vibration at 48 cm⁻¹ (kinetic energy 72% S, 15% Sn and 13% Ba). The lowest vibration that adds 0.1 or more is at 24 cm⁻¹ (58% Ba, 27% S and 14% Sn), and adds 0.43. The polar vibrations' mean frequency, weighted by what each adds and taken over inverse squares, is 66 cm⁻¹.", "The lowest optical vibration's kinetic energy is 58% Ba, 27% S and 14% Sn, and the highest one's 79% S and 21% Sn.", "The structure's symmetry forbids piezoelectricity."]}, "run_times": {"this_property": ["r²SCAN+rVV10 finite-difference Γ-point phonons with their ground state (48 atoms, 12 k-points): 20 min on 16 vCPUs (Intel Xeon).", "r²SCAN DFPT permittivity and Born charges with their ground state (48 atoms, 12 k-points, further k-points of its own for the field's response): 74 s on 16 vCPUs (Intel Xeon).", "Together these used 5.7 vCPU-hours."]}}